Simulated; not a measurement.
{"formula": "LuMnO3", "space_group": "P6_3cm", "property": "relaxed structure and ground state", "method": {"name": "PBEsol", "program": "dft", "in_general": "The crystal is relaxed with density functional theory in a plane-wave PAW code, using PBEsol, a GGA functional, with spin. DFT starts from a learned potential's guess (PET-MAD or PET-OMat) where that lies near the starting structure, and from the starting structure too where the guess goes far. A few collinear magnetic orders are tried wherever a moment survives, and the relaxation keeps the starting symmetry unless such an order lowers it. All this is at 0 K, for perfectly ordered crystals, without zero-point energy, spin–orbit coupling, a Hubbard U or long-range dispersion forces."}, "caution": "Some of these results are doubtful; see the notes after them.", "structure": {"cell": {"a": 5.951, "c": 11.368}, "sites": [["Lu", "2a", 0, 0, 0], ["Lu", "4b", "1/3", "2/3", 0.0498], ["Mn", "6c", 0.3338, 0, 0.2786], ["O", "2a", 0, 0, 0.3027], ["O", "4b", "1/3", "2/3", 0.2578], ["O", "6c", 0.3023, 0, 0.1148], ["O", "6c", 0.3634, 0, 0.4419]], "relaxed_in": "PBEsol", "starting_structure": "a measured one from the Crystallography Open Database", "before_relaxation": {"space_group": "P6_3cm", "cell": {"a": 6.038, "c": 11.361}, "sites": [["Lu", "2a", 0, 0, 0], ["Lu", "4b", "1/3", "2/3", 0.0436], ["Mn", "6c", 0.3355, 0, 0.2747], ["O", "2a", 0, 0, 0.3024], ["O", "4b", "1/3", "2/3", 0.2549], ["O", "6c", 0.307, 0, 0.1097], ["O", "6c", 0.3614, 0, 0.4377]]}}, "values": {"volume_Å3_per_atom": 11.62, "density_g_per_cm3": 7.94, "formation_energy_eV_per_atom": -2.681, "band_gap_eV": 0.55, "least_direct_gap_eV": 0.56, "magnetic_order": "ferrimagnetic", "net_spin_moment_μB_per_formula_unit": 1.33, "largest_atomic_spin_moment_μB": 2.99}, "measured": ["Measured at 293 K: a = 6.038 Å and c = 11.361 Å (Acta Crystallographica E, 2001; COD 2200582). The relaxed volume is 2.8% smaller. In the measured cell, the relaxed fractional coordinates put every atom within 0.05 Å of its measured place."], "notes_on_the_results": {"notes": ["Relaxed LuMnO₃: space group P6_3cm, 30 atoms in the primitive cell, 11.62 Å³ per atom, 7.94 g/cm³", "Neighbours: Lu1 and Lu2 have 7 O at 2.21 to 2.36 Å. Mn has 5 O (2 at 1.87, 2 at 2.00 and 1 at 2.01 Å) [MnO₅ trigonal bipyramid]. O1 and O2 have 3 Mn at 2.00 to 2.01 Å and 1 Lu at 2.24 to 2.36 Å. O3 and O4 have 1 Mn at 1.87 Å and 3 Lu at 2.21 to 2.26 Å. The shortest Lu–Mn distance is 3.21 Å, Mn–Mn 3.43 Å and Lu–Lu 3.44 Å.", "Formation energy: −2.681 eV per atom, from hcp Lu (space group P6_3/mmc), α-Mn (space group I-43m, taken as ferrimagnetic, unlike the real metal) and O₂ molecules.", "Magnetism: undecided, since the lowest states are too close to rank with confidence. One has opposed spins and no net moment, and the results here are for another, which is ferrimagnetic, with a net moment of 1.33 μB per formula unit (μ₀M = 0.267 T). Spins are opposed in 2/3 of the Mn–Mn pairs at 3.44 Å. The moments within atomic spheres, whose radii are about 0.4 of each atom's shortest bond and so grow with it, are Mn 2.99 and −2.85; O4 0.03 and −0.03 μB.", "This is the lowest state found from 14 collinear starts. On the structure relaxed from parallel spins, rougher runs with fewer k-points give the states these energies in meV per Mn, by the share of Mn–Mn pairs that are opposed: 2/3 at 3.47 Å and 28% at 6.00 Å, −99; this order (2/3 at 3.47 Å and 2/9 at 6.00 Å), −99; 2/3 at 3.47 Å and half at 6.00 Å, −93; 2/3 at 3.47 Å and 2/3 at 6.00 Å, −92; parallel, 0. With each relaxed and with the full k-points, this state lies 108 meV per Mn below parallel spins. The list leaves out further states, from −64 up. In the list, the state at 0 is a metal.", "By our own fit to the orders' energies, the Mn–Mn pairs at 3.47 Å favour opposed spins, yet this order has 1/3 of them parallel. So a non-collinear order, which this search leaves out, is likely to be lower.", "Band gap (PBEsol): 0.55 eV, indirect, from a point near k = (0.32, 0, 0) to Γ. Both edges belong to the majority spin. The least direct gap within one spin is 0.56 eV, at Γ. Here k is in the reciprocal axes of the conventional cell."], "on_the_method": {"caveats": ["Its ground state is ferrimagnetic by opposed spins, unequal in size or number, on sites that are all alike in the starting structure."]}}, "run_times": {"this_calculation": ["PBEsol single point, 5 runs (30 atoms, spin-polarised): from 27 s (32 k-points) to 44 s (100 k-points, light settings) on 4 vCPUs (AMD EPYC), summing to 3.0 min.", "PBEsol single point, 20 runs (spin-polarised): from 14 s (30 atoms, 75 k-points, light settings) to 3.0 min (60 atoms, 72 k-points) on 16 vCPUs, summing to 16 min.", "PBEsol relaxation, 5 runs (spin-polarised): from 34 s (30 atoms, 75 k-points, 6 steps) to 2.2 min (60 atoms, 45 k-points, 6 steps) on 16 vCPUs, summing to 7.4 min.", "PBEsol single point with band energies, 2 runs (30 atoms, 144 k-points, spin-polarised): 36 s (bands at 15 k-points) and 2.6 min (bands at 111 k-points) on 16 vCPUs.", "Together these used 7.3 vCPU-hours."]}}